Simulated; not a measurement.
{"formula": "Cu2GaBS4", "space_group": "I-4", "property": "large polarons", "method": {"name": "r²SCAN, by Fröhlich's model and Feynman's solution of it, from the band masses, the Born charges and the vibrations at Γ", "program": "dft", "known_error": "In our tests on six simple semiconductors and halides, the electrons' coupling lay within 20% of the value that follows from measurements in five (listed by Devreese, arXiv:cond-mat/0004497) and was half of it in CuCl (whose measured phonon we took from memory), and holes, edges of d or f bands and compounds of Pb, Bi or Po weren't tested."}, "notes": ["Masses are in electron masses, at the polar phonons' energy from each band edge, and α is the Fröhlich coupling. The model leaves out short-range forces, which can trap a carrier whatever its α.", "Here k is in the reciprocal vectors of the cell that is given.", "The remaining notes are on the crystal's structure and ground state.", "r²SCAN puts Cu's and Ag's filled d levels too high, so such a compound's gap is typically 0.6 to 1.1 eV too narrow, and can close."], "values": {"electron_frohlich_coupling": null, "electron_polaron_binding_meV": null, "electron_polaron_mass_m_e": null, "hole_frohlich_coupling": 0.618, "hole_polaron_binding_meV": 28, "hole_polaron_mass_m_e": 1.3, "mean_longitudinal_polar_phonon_meV": 45}, "structure": {"cell": {"a": 5.138, "c": 9.851}, "sites": [["Cu", "2a", 0, 0, 0], ["Cu", "2c", 0, 0.5, 0.25], ["Ga", "2b", 0, 0, 0.5], ["B", "2d", 0, 0.5, 0.75], ["S", "8g", 0.2185, 0.2778, 0.8627]], "relaxed_in": "r²SCAN", "starting_structure": "a calculated one from the Open Quantum Materials Database"}, "ground_state": {"method": "r²SCAN", "program": "dft", "energy_above_hull_meV_per_atom": 9, "magnetic_order": "none"}, "notes_on_the_results": {"notes": ["ε∞ is 7.51 and ε₀ is 9.52, and 1/ε∞ − 1/ε₀, as a mean over directions, is 0.0280. The longitudinal polar modes that screen most lie between 28 and 77 meV.", "Electrons, at Γ: the conductivity mass is 0.40, and α uses ⟨√m⟩² = 0.43. Summed over the polar modes, α is 0.33, and with a mean phonon of 45 meV the length √(ħ/2mω) is 14.0 Å. The polaron is bound by 14.9 meV, and its mass is 0.43. With the band's anisotropy, the coupling adds to the polaron's mass, to first order, as α = 0.38 would in a round band. By direction and band, the masses run from about 0.26 to 1.2 or more, so one mass stands for them only roughly. None of these numbers for the electrons counts as a value, since in r²SCAN another valley at the zone-boundary point k = (0.5, 0.5, 0), or a flat stretch of the band, lies within 0.05 eV of their edge, and the model leaves that out.", "Holes, at Γ: the conductivity mass is 1.2, and α uses ⟨√m⟩² = 1.5. Summed over the polar modes, α is 0.62, and with a mean phonon of 45 meV the length √(ħ/2mω) is 7.5 Å. The polaron is bound by 27.8 meV, and its mass is 1.3. By direction and band, the masses run from about 0.41 to 3.6 or more, so one mass stands for them only roughly. Another valley at a point near k = (0.02, 0.56, 0), 0.13 eV further from the gap, is left out.", "Each band within 0.12 eV of an edge is calculated out to 0.4 Å⁻¹ from it, and interpolated smoothly between the calculated directions. The conductivity mass is from the carriers' mean squared speed in those bands, by Boltzmann's weights. Their kT is set to two fifths of the phonons' energy, so that a parabolic band's current would be carried at that energy.", "For the coupling and the range of masses, a band is taken as a parabola in each direction, which understates α and the polaron's mass where it flattens further out. Where it doesn't reach the phonons' energy, the parabola is fitted where it comes nearest to that, and is rough. In the coupling, a split-off band counts by its Boltzmann factor at 300 K, or is left out if it's over 0.04 eV away and flat in some direction. A polaron's mass is the conductivity mass times the factor that Feynman's whole solution gives for the ellipsoid that best fits its band."]}, "run_times": {"this_property": ["r²SCAN DFPT Γ-point phonons, permittivity and Born charges with their ground state (8 atoms, 128 k-points, 128-point k-mesh for the density and further k-points of its own for the field's response): 21 s on 16 vCPUs (AMD EPYC).", "r²SCAN single point with band energies, 8 runs (8 atoms, 75 k-points): from 5 s (bands at 10 k-points) to 21 s (bands at 169 k-points) on 4 vCPUs, summing to 64 s.", "Together these used 9.9 vCPU-minutes."]}}